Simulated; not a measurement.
{"formula": "CuFeRh4S8", "space_group": "F-43m", "property": "magnetic ground state among collinear orders", "method": {"name": "r²SCAN", "program": "dft", "known_error": "On insulators without a U in our tests, it told rightly whether a magnet has a net moment or is an antiferromagnet in 124 of 135, missed measured ordered moments by 0.4 μB on average, and gave an order to 9 of 22 that really have none. Its competing phases and elements may have used any of our builds. Put on one zero, their energies agreed within 0.13 meV per atom in nine of ten, but about one magnetic run in fifty ended in another state."}, "notes": ["The moments are spins alone, and a site's is that within a sphere whose radius is about 0.4 of its atom's shortest bond.", "A label such as S1 counts that element's sites, in the structure's order.", "r²SCAN's large moments can open a gap in a chalcogenide or pnictide of Fe, Co or Ni that is really a metal, as FeSe is, though a real gap may also be over twice as wide."], "caution": "Some of these results are doubtful; see the notes after them.", "structure": {"cell": {"a": 9.854}, "sites": [["Cu", "4a", 0, 0, 0], ["Fe", "4c", 0.25, 0.25, 0.25], ["Rh", "16e", 0.6265, 0.6265, 0.6265], ["S", "16e", 0.3837, 0.3837, 0.3837], ["S", "16e", 0.8648, 0.8648, 0.8648]], "relaxed_in": "r²SCAN", "starting_structure": "a calculated one from the Materials Project"}, "values": {"magnetic_order": "antiferromagnetic", "kind_of_order_is_decided_in_this_method": true, "net_moment_μB_per_formula_unit": 0.0, "site_moments_μB": {"Fe": [3.37, -3.37], "S1": [0.05, -0.05], "S2": [0.06, -0.06, 0.02, -0.02]}, "list_of_orders": [{"order": "the ground state's order (spins opposed in half of the Fe–Fe pairs at 6.97 Å)", "energy_meV_per_magnetic_atom": -46}, {"order": "spins opposed in 2/3 of the Fe–Fe pairs at 6.97 Å", "energy_meV_per_magnetic_atom": -0.6}, {"order": "parallel spins", "energy_meV_per_magnetic_atom": 0}, {"order": "no moments", "energy_meV_per_magnetic_atom": 1590}]}, "ground_state": {"method": "r²SCAN", "program": "dft", "energy_above_hull_meV_per_atom": 0}, "notes_on_the_results": {"notes": ["By their coarse meshes of k-points, the list's energies can be several meV off.", "Spins are opposed in half of the Fe–Fe pairs at 6.97 Å and in all at 9.85 Å. The spins form alternating (111) layers, 5.7 Å apart. With its spins parallel, the net moment is 5.00 μB per formula unit, which counts the spin outside the spheres too.", "This is the lowest state found from four collinear starts. The list's distances and energies, per Fe, are from rougher runs with fewer k-points, on the structure relaxed from parallel spins. With the two compared states relaxed and with the full k-points, this state lies 48 meV per Fe below parallel spins. In the list, the state at +1590 is a metal."]}}